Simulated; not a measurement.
{"formula": "Hf2Ti3P2", "space_group": "C2/m", "property": "electric field gradients and quadrupole couplings", "method": {"name": "r²SCAN", "program": "dft", "known_error": "In our tests on 74 crystals, none a known magnet or with a U, 83 quadrupole couplings lay typically 10% from the measured ones, but small ones can be far off, and in four salts with nearly degenerate d orbitals Fe's Mössbauer splittings were mostly 1.6 to 3 times too large."}, "notes": ["The gradients are for atoms at rest. Vzz is the tensor's principal value of largest size. A coupling is the size of eQVzz/h, for the isotope's tabulated quadrupole moment Q (Stone, IAEA, INDC(NDS)-0833, 2021). A site's number counts its element's sites in the structure's order.", "Spin–orbit coupling is left out, which can move the gradients at and beside Hf. In our tests it moved some heavy elements' by next to nothing, and Bi's in Bi₂Se₃ by over half.", "The gradients are those of the magnetic state, whose order, uneven filling of the orbitals or slight distortion can give a site a gradient or an asymmetry that the structure's symmetry forbids. Where it makes a site's atoms differ, the largest is given. An NQR line leaves out the hyperfine field of that order, which would split it."], "caution": "Some of these results are doubtful; see the notes after them.", "values": {"sites": {"Hf": {"Vzz_1e21_V_per_m2": -14.9, "asymmetry": 0.19, "isotope": "177Hf", "quadrupole_coupling_size_MHz": 1214, "highest_NQR_line_MHz": 259}, "Ti1": {"Vzz_1e21_V_per_m2": -3.92, "asymmetry": 0.82, "Vzz_axis": "at 75° to its shortest bond (to P)", "isotope": "49Ti", "quadrupole_coupling_size_MHz": 23.4, "highest_NQR_line_MHz": 4.65}, "Ti2": {"Vzz_1e21_V_per_m2": 2.72, "asymmetry": 0.96, "Vzz_axis": "along b", "isotope": "49Ti", "quadrupole_coupling_size_MHz": 16.2, "highest_NQR_line_MHz": 3.13}, "P": {"Vzz_1e21_V_per_m2": 2.23, "asymmetry": 0.83}}}, "structure": {"cell": {"a": 9.885, "b": 3.546, "c": 7.093, "beta": 111.55}, "sites": [["Hf", "4i", 0.3586, 0, 0.1985], ["Ti", "2a", 0, 0, 0], ["Ti", "4i", 0.1259, 0, 0.4464], ["P", "4i", 0.3399, 0, 0.7849]], "relaxed_in": "r²SCAN", "starting_structure": "a calculated one from the Alexandria database"}, "ground_state": {"method": "r²SCAN", "program": "dft", "energy_above_hull_meV_per_atom": 67, "magnetic_order": "antiferromagnetic", "kind_of_order_is_decided_in_this_method": false}, "notes_on_the_results": {"notes": ["At Hf and P, a coarser mesh of k-points may change the gradient by up to a quarter, or by 0.04 × 10²¹ V/m² where it is small.", "Where the asymmetry is near 1, Vzz's sign and axis say little.", "The remaining notes are on the crystal's structure and ground state.", "The magnetic order is undecided, since the lowest states are too close to rank with confidence. DFT often gives a metal weak moments that the real one lacks, so this one's may not be real."]}, "run_times": {"this_property": ["r²SCAN single point with electric field gradients, 2 runs (14 atoms, spin-polarised): 2.0 min (864 k-points) and 3.1 min (448 k-points) on 16 vCPUs (Intel Xeon)."]}}